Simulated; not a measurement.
{"formula": "AgCuIn2S4", "space_group": "I-42m", "property": "effective masses", "method": {"name": "r²SCAN without spin–orbit coupling or phonons, as the bare bands' conductivity masses, averaged over each edge's carriers at 300 K", "program": "The DFT code and BoltzTraP2 26.3.1"}, "notes": ["A carrier's mass is the harmonic mean over directions.", "The distance to the next band is the least at one k-point, among the states within 0.1 eV of the edge.", "A density-of-states mass gives the effective density of states at 300 K, and can lie under the conductivity mass where a band isn't parabolic.", "Spin–orbit coupling splits a degenerate valence top, and can make the holes' density-of-states mass lighter.", "The remaining notes are on the crystal's structure and ground state.", "r²SCAN puts Cu's and Ag's filled d levels too high, so such a compound's gap is typically 0.6 to 1.1 eV too narrow, and can close."], "caution": "Some of these results are doubtful; see the notes after them.", "values": {"electron_mass_mₑ": 0.11, "electron_masses_by_direction_mₑ": {"in the ab plane": 0.1, "along c": 0.12}, "electron_density_of_states_mass_mₑ": 0.094, "effective_density_of_conduction_states_at_300_K_per_cm3": 7.3e+17, "conduction_bottom_at": "Γ", "distance_to_the_next_conduction_band_eV": 2.05, "hole_mass_mₑ": 0.89, "hole_masses_by_direction_mₑ": {"in the ab plane": 0.81, "along c": 1.1}, "hole_density_of_states_mass_mₑ": 1.7, "effective_density_of_valence_states_at_300_K_per_cm3": 5.7e+19, "valence_top_at": "Γ", "distance_to_the_next_valence_band_eV": 0.0}, "structure": {"cell": {"a": 5.681, "c": 11.294}, "sites": [["Ag", "2a", 0, 0, 0], ["Cu", "2b", 0, 0, 0.5], ["In", "4d", 0, 0.5, 0.25], ["S", "8i", 0.2315, 0.2315, 0.3803]], "relaxed_in": "r²SCAN", "starting_structure": "a calculated one from the Alexandria database"}, "ground_state": {"method": "r²SCAN", "program": "dft", "energy_above_hull_meV_per_atom": 6, "magnetic_order": "none"}, "notes_on_the_results": {"notes": ["Two bands meet at the valence top.", "The gap of these bands, 0.31 eV, is well under HSE06's with spin–orbit coupling, 1.07, so a light band's mass is probably too light."], "on_the_method": {"known_error": "These bands' gap is far from HSE06's, which our tests don't cover, and a light band's mass can then be off by a factor of two or more."}}, "run_times": {"this_property": ["r²SCAN single point with band energies, 2 runs (8 atoms, 147 k-points): 16 s (bands at 38 k-points) and 33 s (bands at 141 k-points) on 4 vCPUs (AMD EPYC).", "r²SCAN single point with band energies, 4 runs (8 atoms, 147 k-points): from 11 s (bands at 158 k-points) to 18 s (bands at 320 k-points) on 16 vCPUs (AMD EPYC), summing to 63 s.", "BoltzTraP2, band interpolation and Boltzmann transport (8 atoms, 4 bands, 567 irreducible k-points): 16 s on 4 vCPUs (Intel Xeon).", "Together these used 21 vCPU-minutes."]}}